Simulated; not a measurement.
{"formula": "Y5Mg4Al4", "space_group": "I4/m", "property": "relaxed structure and formation energy", "method": {"name": "r²SCAN", "program": "dft", "known_error": "On alloys and other crystals with few anions or none in our tests, it missed measured formation enthalpies by 0.05 eV per atom and volumes by 1.5% on average. Its competing phases and elements may have used any of our builds. Put on one zero, their energies agreed within 0.13 meV per atom in nine of ten, but about one magnetic run in fifty ended in another state."}, "notes": ["A learned potential took the relaxation's first steps, and DFT finished it. No distortion of lower symmetry was looked for, except any that an order of spins or orbitals brings, so the crystal may be unstable against one.", "The hull is built from a list of measured and predicted phases of these elements, in the same method. Most of those were relaxed by a learned potential and then loosely by DFT, which in a few left the potential's cell as it was.", "In our tests the cohesive energies of 22 transition metals missed by 0.4 eV per atom on average, and a compound carries its elements' errors in proportion.", "The states at the Fermi level are averaged over about 0.1 eV.", "A label such as Y1 counts that element's sites, in the structure's order.", "The formation energy is relative to hcp Y (ferromagnetic in r²SCAN, unlike the real metal; the moments lower that metal by about 40 meV per Y atom), hcp Mg and fcc Al.", "Our list of phases has no other structure of this formula, so none was compared."], "structure": {"cell": {"a": 12.022, "c": 4.483}, "sites": [["Y", "2a", 0, 0, 0], ["Y", "8h", 0.3016, 0.3737, 0], ["Mg", "8h", 0.1071, 0.5838, 0], ["Al", "8h", 0.0639, 0.2498, 0]], "relaxed_in": "r²SCAN", "before_relaxation": {"source": "a calculated one from the Alexandria database", "space_group": "I4/m", "cell": {"a": 12.006, "c": 4.5}, "sites": [["Y", "2a", 0, 0, 0], ["Y", "8h", 0.3021, 0.3748, 0], ["Mg", "8h", 0.1075, 0.5848, 0], ["Al", "8h", 0.0644, 0.2488, 0]]}}, "values": {"formation_energy_eV_per_atom": -0.288, "energy_above_hull_meV_per_atom": 62, "cohesive_energy_eV_per_atom": 3.5, "band_gap_eV": 0.0, "states_at_fermi_level_per_eV_per_atom": 0.61, "unenhanced_sommerfeld_coefficient_mJ_per_K2_per_mol_of_atoms": 1.44, "density_g_per_cm3": 3.33, "volume_Å3_per_atom": 24.92, "magnetic_order": "none", "dimensions_of_bonding": 3, "is_polar": false, "nearest_neighbours_Å": {"Mg–Al": 2.84, "Y–Al": 3.1}, "neighbours": {"Y1": "4 Al at 3.10 Å and 8 Y at 3.61 Å [cuboctahedron]", "Y2": "5 Al (2 at 3.14, 1 at 3.22 and 2 at 3.26 Å), 4 Mg (1 at 3.44, 2 at 3.45 and 1 at 3.49 Å) and 2 Y at 3.61 Å", "Mg": "3 Al (2 at 2.84 and 1 at 2.87 Å), 5 Mg (4 at 3.22 and 1 at 3.27 Å) and 4 Y (1 at 3.44, 2 at 3.45 and 1 at 3.49 Å) [distorted cuboctahedron]", "Al": "3 Mg (2 at 2.84 and 1 at 2.87 Å) and 6 Y at 3.10 to 3.26 Å"}, "lowest_mixture_of_other_formulas": [{"formula": "YMgAl", "space_group": "P-62m", "share_of_atoms": 0.692, "formation_energy_eV_per_atom": -0.364, "structure_is_from": "the Materials Project"}, {"formula": "Y2MgAl", "space_group": "Fm-3m", "share_of_atoms": 0.308, "formation_energy_eV_per_atom": -0.319, "structure_is_from": "the Materials Project"}], "energy_above_that_mixture_meV_per_atom": 62}, "notes_on_the_results": {"notes": ["No lower state came from starting with parallel or opposed spins."]}, "run_times": {"relaxation_and_ground_state": ["The learned potential PET-MAD, first guess at the structure, which DFT may not use (13 atoms): 10 s on 4 vCPUs (AMD EPYC).", "r²SCAN single point, 6 runs (13 atoms): from 8 s (96 k-points, light settings) to 25 s (96 k-points, spin-polarised, light settings) on 4 vCPUs (AMD EPYC), summing to 1.9 min.", "r²SCAN single point, 6 runs: from 8 s (13 atoms, 324 k-points) to 33 s (26 atoms, 48 k-points, spin-polarised, light settings) on 16 vCPUs (AMD EPYC), summing to 94 s.", "r²SCAN relaxation (13 atoms, 160 k-points, 5 steps): 11 s on 16 vCPUs (AMD EPYC).", "r²SCAN single point with band energies (13 atoms, 160 k-points, bands at 101 k-points): 10 s on 16 vCPUs (AMD EPYC).", "Together these used 39 vCPU-minutes."]}}